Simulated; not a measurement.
{"series": "The ions of TiCl₃₋ₙ(NEt2)ₙ, in the gas", "what_changes": "the number of Cl ligands that NEt2 replaces, n", "about": "These values are gathered from the members' own records, and the series may have further members that aren't given here. A pair of members is compared in the methods that have both. The methods disagree on it if two put it in opposite orders, each by more than any stated margin, and it's otherwise too close to tell if one is within that margin. Signs are counted likewise. A percentage is null where the mean size is within the margin. Agreement between methods doesn't show that they're right.", "quantities": [{"quantity": "the vertical ionisation energy, in eV", "methods_and_checks": ["Single points in PySCF, in a triple-zeta basis with diffuse functions (quadruple zeta for CCSD(T)), on ωB97X-D3(BJ) structures, with a shared spin–orbit shift and, unless the value is vertical, zero-point energy. A member may never have been made. The check that follows covers only the members that are marked as within it. On 24 measured vertical ionisation energies of transition metals' compounds (d⁰ and d¹⁰ halides and oxides, metallocenes and two carbonyls), ωB97M-V is off by a mean of 0.22 eV (2.3%), which passes the limit of 5% that was set beforehand, as do its trends."], "members": [{"member": "TiCl3", "note": "It's within the check. CCSD(T) is unsure, since its triples move it by 0.82 eV for this value.", "ωB97M-V": 9.45, "PBE0-D3(BJ)": 9.24, "r²SCAN-D4": 8.87, "B2GP-PLYP-D3(BJ)": 8.96, "CCSD(T)": 9.1}, {"member": "TiCl2(NEt2)", "ωB97M-V": 7.83, "PBE0-D3(BJ)": 7.63, "r²SCAN-D4": 7.33, "B2GP-PLYP-D3(BJ)": 7.29}], "agreement": {"margin": 0.05, "all methods": {"on_each_member's_sign": {"agree": 2, "disagree": 0}, "on_each_pair's_order": {"agree": 1, "disagree": 0}}, "PBE0-D3(BJ) against ωB97M-V": {"on_each_member's_sign": {"agree": 2, "disagree": 0}, "on_each_pair's_order": {"agree": 1, "disagree": 0}, "mean_difference": -0.205, "mean_absolute_difference_as_percent_of_the_mean_size": 2.4, "mean_absolute_difference_in_changes_between_members_as_percent_of_their_mean_size": 0.6}, "r²SCAN-D4 against ωB97M-V": {"on_each_member's_sign": {"agree": 2, "disagree": 0}, "on_each_pair's_order": {"agree": 1, "disagree": 0}, "mean_difference": -0.54, "mean_absolute_difference_as_percent_of_the_mean_size": 6.2, "mean_absolute_difference_in_changes_between_members_as_percent_of_their_mean_size": 4.9}, "B2GP-PLYP-D3(BJ) against ωB97M-V": {"on_each_member's_sign": {"agree": 2, "disagree": 0}, "on_each_pair's_order": {"agree": 1, "disagree": 0}, "mean_difference": -0.515, "mean_absolute_difference_as_percent_of_the_mean_size": 6.0, "mean_absolute_difference_in_changes_between_members_as_percent_of_their_mean_size": 3.1}}}, {"quantity": "the adiabatic ionisation energy, in eV", "methods_and_checks": ["Single points in PySCF, in a triple-zeta basis with diffuse functions (quadruple zeta for CCSD(T)), on ωB97X-D3(BJ) structures, with a shared spin–orbit shift and, unless the value is vertical, zero-point energy. A member may never have been made. Each ion has the lowest form that any start reached. Other isomers weren't searched for, and may lie lower. The check that follows covers only the members that are marked as within it. On 23 measured adiabatic ionisation energies of transition metals' compounds (small oxides, carbonyls, Cp compounds and three monofluorides), ωB97M-V is off by a mean of 0.22 eV (2.9%), which passes the limit of 5% that was set beforehand, as do its trends."], "members": [{"member": "TiCl3", "note": "CCSD(T) is unsure, since its triples move it by 0.73 eV for this value.", "ωB97M-V": 9.18, "PBE0-D3(BJ)": 8.98, "r²SCAN-D4": 8.67, "B2GP-PLYP-D3(BJ)": 8.76, "CCSD(T)": 8.86}, {"member": "TiCl2(NEt2)", "note": "TiCl2(NEt2)⁺ has 2 new Ti–C contacts at a bonding distance (2.31, 2.44 Å). So this value isn't comparable with an intact ion's.", "ωB97M-V": 7.43, "PBE0-D3(BJ)": 7.22, "r²SCAN-D4": 7.0, "B2GP-PLYP-D3(BJ)": 7.0}], "agreement": {"margin": 0.05, "all methods": {"on_each_member's_sign": {"agree": 2, "disagree": 0}, "on_each_pair's_order": {"agree": 1, "disagree": 0}}, "PBE0-D3(BJ) against ωB97M-V": {"on_each_member's_sign": {"agree": 2, "disagree": 0}, "on_each_pair's_order": {"agree": 1, "disagree": 0}, "mean_difference": -0.205, "mean_absolute_difference_as_percent_of_the_mean_size": 2.5, "mean_absolute_difference_in_changes_between_members_as_percent_of_their_mean_size": 0.6}, "r²SCAN-D4 against ωB97M-V": {"on_each_member's_sign": {"agree": 2, "disagree": 0}, "on_each_pair's_order": {"agree": 1, "disagree": 0}, "mean_difference": -0.47, "mean_absolute_difference_as_percent_of_the_mean_size": 5.7, "mean_absolute_difference_in_changes_between_members_as_percent_of_their_mean_size": 4.6}, "B2GP-PLYP-D3(BJ) against ωB97M-V": {"on_each_member's_sign": {"agree": 2, "disagree": 0}, "on_each_pair's_order": {"agree": 1, "disagree": 0}, "mean_difference": -0.425, "mean_absolute_difference_as_percent_of_the_mean_size": 5.1, "mean_absolute_difference_in_changes_between_members_as_percent_of_their_mean_size": 0.6}}}, {"quantity": "the adiabatic electron affinity, in eV", "methods_and_checks": ["Single points in PySCF, in a triple-zeta basis with diffuse functions (quadruple zeta for CCSD(T)), on ωB97X-D3(BJ) structures, with a shared spin–orbit shift and, unless the value is vertical, zero-point energy. A member may never have been made. Each ion has the lowest form that any start reached. Other isomers weren't searched for, and may lie lower. The check that follows covers only the members that are marked as within it. On 36 measured adiabatic electron affinities of transition metals' compounds (mostly oxides and carbonyls, with only two halides), ωB97M-V is off by a mean of 0.20 eV (9.8%), which passes the limit of 12% that was set beforehand, as do its trends."], "members": [{"member": "TiCl3", "ωB97M-V": 2.18, "PBE0-D3(BJ)": 2.04, "r²SCAN-D4": 1.84, "B2GP-PLYP-D3(BJ)": 2.0, "CCSD(T)": 1.96}, {"member": "TiCl2(NEt2)", "ωB97M-V": 1.36, "PBE0-D3(BJ)": 1.24, "r²SCAN-D4": 1.09, "B2GP-PLYP-D3(BJ)": 1.13}], "agreement": {"margin": 0.05, "all methods": {"on_each_member's_sign": {"agree": 2, "disagree": 0}, "on_each_pair's_order": {"agree": 1, "disagree": 0}}, "PBE0-D3(BJ) against ωB97M-V": {"on_each_member's_sign": {"agree": 2, "disagree": 0}, "on_each_pair's_order": {"agree": 1, "disagree": 0}, "mean_difference": -0.13, "mean_absolute_difference_as_percent_of_the_mean_size": 7.3, "mean_absolute_difference_in_changes_between_members_as_percent_of_their_mean_size": 2.4}, "r²SCAN-D4 against ωB97M-V": {"on_each_member's_sign": {"agree": 2, "disagree": 0}, "on_each_pair's_order": {"agree": 1, "disagree": 0}, "mean_difference": -0.305, "mean_absolute_difference_as_percent_of_the_mean_size": 17.2, "mean_absolute_difference_in_changes_between_members_as_percent_of_their_mean_size": 8.5}, "B2GP-PLYP-D3(BJ) against ωB97M-V": {"on_each_member's_sign": {"agree": 2, "disagree": 0}, "on_each_pair's_order": {"agree": 1, "disagree": 0}, "mean_difference": -0.205, "mean_absolute_difference_as_percent_of_the_mean_size": 11.6, "mean_absolute_difference_in_changes_between_members_as_percent_of_their_mean_size": 6.1}}}, {"quantity": "the peak of the total cross section for ionisation by electrons, in Å²", "methods_and_checks": ["The binary-encounter-Bethe (BEB) model, on PySCF's Hartree–Fock orbitals with its threshold moved to DFT's ionisation energy, or on G₀W₀'s levels from ωB97X-D3(BJ). Both have core potentials beyond Ne. On 1 measured peak cross section of a transition metal's compound, BEB on Hartree–Fock's levels is off by 0.30 Å² (2.0%), but that is too few to judge."], "members": [{"member": "TiCl3", "BEB on Hartree–Fock's levels": 12.0, "BEB on G₀W₀'s levels": 13.5}, {"member": "TiCl2(NEt2)", "BEB on Hartree–Fock's levels": 21.6, "BEB on G₀W₀'s levels": 24.5}], "agreement": {"BEB on G₀W₀'s levels against BEB on Hartree–Fock's levels": {"on_each_member's_sign": {"agree": 2, "disagree": 0}, "on_each_pair's_order": {"agree": 1, "disagree": 0}, "mean_difference": 2.2, "mean_absolute_difference_as_percent_of_the_mean_size": 13.1, "mean_absolute_difference_in_changes_between_members_as_percent_of_their_mean_size": 14.6}}}, {"quantity": "the mean static electronic polarisability, in Å³", "methods_and_checks": ["ωB97M-V without its VV10 term, in PySCF, with all electrons in x2c-TZVPPall and diffuse functions. The polarisability is the electronic part alone, from the dipole in small static fields. The check that follows covers only the members that are marked as within it. On 16 measured polarisabilities (of hydrides, halides, three metallocenes and OsO4), ωB97M-V is off by a mean of 0.31 Å³ (3.6%), which passes the limit of 6% that was set beforehand, as do its trends."], "members": [{"member": "TiCl3", "ωB97M-V": 11.4}, {"member": "TiCl2(NEt2)", "ωB97M-V": 18.5}]}]}